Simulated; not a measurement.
{"reaction": "P(NEtMe)3 → P(NEtMe)2 + NEtMe", "what": "Loss of NEtMe from tris(ethylmethylamino)phosphine as a radical, in the gas", "ligands": {"NEtMe": "ethylmethylamido"}, "about": "Each species is calculated as one uncharged molecule in vacuum, in its lowest form found, whatever its form in a real solid, liquid or vapour. Molecules are chosen to fill series, and some have never been made.", "series": ["Loss of NEtMe from M(NEtMe)3 as a radical, in the gas", "Loss of X from PX3 as a radical, in the gas", "Loss of NEtMe from P(NEtMe)Z2 as a radical, in the gas"], "method": {"program": "The DFT code, in Gaussian basis sets, with all electrons and scalar relativity (X2C).", "structures": "Shapes, conformers and spins were searched with the learned potential OrbMol-v2. The lowest few of each spin were then relaxed in PBE0-D3(BJ), which also gave the harmonic vibrations. That used x2c-TZVPPall on C and H, and the energies' basis on other atoms.", "energies": "Single points on those structures, each with a search for lower electronic states, in x2c-TZVPPall (quadruple zeta from K on) with added diffuse functions, and with no counterpoise correction. Open shells are unrestricted, and so is a singlet where that lowers it. Each species has the spin that is lowest in ωB97M-V, which is the main method. ωB97M(2) is a double hybrid.", "CCSD(T)": "On restricted Hartree–Fock orbitals, in x2c-TZVPPall, plus MP2's change on going to x2c-QZVPPall with added diffuse functions. Hf to Hg instead have cc-pwCVTZ-PP and cc-pwCVQZ-PP, with core potentials. The valence is correlated, with any shells just under it, and the rest is frozen. It isn't extrapolated to a complete basis.", "thermal_terms": "An ideal gas at 1 bar, of rigid rotors with PBE0-D3(BJ)'s unscaled harmonic vibrations. The entropy of modes under about 100 cm⁻¹ is damped by Grimme's formula. Only one conformer counts, so entropies and free energies of floppy molecules are rough. All the methods share these terms, and the spin–orbit shift.", "charges_and_bond_orders": "Intrinsic charges and spin populations come from the DFT code's own form of intrinsic atomic orbitals, and bond orders are Wiberg–Mayer indices in similar orbitals.", "spin_orbit_coupling": "Only degenerate radicals' first-order lowering is counted, from their PBE0 orbitals, or for a free atom from the DFT code's built-in PBE atom."}, "check_against_measurements": "This reaction counts as unchecked, as the check had too few cases like it. On 36 measured main-group bond enthalpies (nearly all to H, halogens or alkyls, and none of them to Ga or In), ωB97M-V is off by a mean of 10 kJ/mol (3.1%), and passes the marks that were set beforehand.", "check_of_the_search": "Of 139 random reactions that were searched again, with 2.5 times the effort and other random starts, 0 of 263 species and 2 of 32 saddles came out over 4 kJ/mol lower. The largest fall in a barrier was 41 kJ/mol (13%). The reaction enthalpies moved by a mean of 0.1 kJ/mol (0.04%). That leaves out 1 whose repeat hadn't ended.", "products_less_reactants": {"enthalpy_at_298_K_kJ_per_mol": {"ωB97M-V": 289.3, "PBE0-D3(BJ)": 270.6, "r²SCAN-D4": 252.3, "ωB97M(2)": 293.8, "CCSD(T)": 290.7}, "agreement": "The 5 values agree on its sign. They span 42 kJ/mol, or 14% of ωB97M-V's.", "its_parts_kJ_per_mol": {"ωB97M-V electronic energy": 304.1, "spin–orbit shift": 0.0, "PBE0-D3(BJ) zero-point energy": -18.8, "heating to 298 K": 4.0}, "PBE0-D3(BJ)_entropy_at_298_K_J_per_mol_K": 220, "ωB97M-V_Gibbs_energy_at_1_bar_kJ_per_mol": {"298 K": 224, "500 K": 179, "700 K": 135}, "D3(BJ)_dispersion's_part_of_PBE0's_value_kJ_per_mol": 27.6}, "the_broken_bond_in_PBE0-D3(BJ)": {"ligand": "NEtMe", "distances_Å": {"P–N": 1.736}, "bond_order": 0.83, "relaxed_force_constant_N_per_m": 332, "ligand's_intrinsic_charge_e": -0.31, "ligand's_Bader_charge_e": -0.68, "electronic_energy_to_part_the_unrelaxed_fragments_kJ_per_mol": 323, "their_relaxation_afterwards_kJ_per_mol": {"the rest": -30, "the ligand": -9}}, "ceilings_on_the_rate": {"method": "A rough ceiling, as no path was searched: the equilibrium constant, times the rate at which the two products would rejoin if every collision of hard spheres 5 Å across did so, and at most kT/h. A barrier to rejoining, a change of spin or the need to line up makes the real rate lower, perhaps by powers of ten. It's the forward rate alone, in the high-pressure limit, so a small molecule at a reactor's pressure can be far slower, and a surface far faster. The rates aren't checked against measurements, and an error of 10 kJ/mol changes one 8-fold at 300 °C. The methods share their entropies, whose error can be tenfold too, and isn't in the spread.", "200 °C": {"log10_of_the_rate_per_s": {"ωB97M-V": -10.7, "PBE0-D3(BJ)": -8.6, "r²SCAN-D4": -6.6, "ωB97M(2)": -11.2, "CCSD(T)": -10.8}, "spread_across_methods_in_powers_of_ten": 4.6, "in_ωB97M-V": {"set_by": "the products' parting", "ΔH_kJ_per_mol": 288, "log10_of_the_prefactor_of_exp(−ΔH/RT)_per_s": 21.2}}, "300 °C": {"log10_of_the_rate_per_s": {"ωB97M-V": -5.1, "PBE0-D3(BJ)": -3.4, "r²SCAN-D4": -1.8, "ωB97M(2)": -5.6, "CCSD(T)": -5.3}, "spread_across_methods_in_powers_of_ten": 3.8, "in_ωB97M-V": {"set_by": "the products' parting", "ΔH_kJ_per_mol": 287, "log10_of_the_prefactor_of_exp(−ΔH/RT)_per_s": 21.1}}, "400 °C": {"log10_of_the_rate_per_s": {"ωB97M-V": -1.3, "PBE0-D3(BJ)": 0.2, "r²SCAN-D4": 1.6, "ωB97M(2)": -1.6, "CCSD(T)": -1.4}, "spread_across_methods_in_powers_of_ten": 3.2, "in_ωB97M-V": {"set_by": "the products' parting", "ΔH_kJ_per_mol": 286, "log10_of_the_prefactor_of_exp(−ΔH/RT)_per_s": 21.0}}}, "species": [{"species": "P(NEtMe)3", "name": "tris(ethylmethylamino)phosphine", "formula": "C9H24N3P", "spin": "singlet", "starts_relaxed": {"by the learned potential": 48, "by DFT, until clearly higher": 2}, "in_PBE0-D3(BJ)": {"bonds_to_the_centre": [{"ligand": "NEtMe", "count": 1, "distances_Å": {"P–N": 1.736}, "bond_order": 0.83, "relaxed_force_constant_N_per_m": 332, "ligand's_intrinsic_charge_e": -0.31}, {"ligand": "NEtMe", "count": 2, "distances_Å": {"P–N": 1.695}, "bond_order": 0.91, "relaxed_force_constant_N_per_m": 375, "ligand's_intrinsic_charge_e": -0.3}], "angles_degrees": {"N–P–N": [98, 110]}, "centre's_charge_e": {"intrinsic": 0.91, "Bader": 2.1}, "dipole_moment_D": 1.12, "highest_filled_level_eV": -5.63, "orbital_gap_eV": 5.41, "zero_point_energy_kJ_per_mol": 879.4, "entropy_at_298_K_J_per_mol_K": 563, "strongest_harmonic_infrared_bands_[cm⁻¹,km/mol]": [[916, 141], [1022, 283], [2971, 176], [3005, 157], [3124, 149]], "atoms_Å": "P 0.000 0.000 0.000; C -2.407 1.569 -2.797; C -1.078 1.175 -2.179; N -1.197 0.055 -1.256; C -1.367 -1.202 -1.959; H -2.839 0.763 -3.393; H -3.126 1.839 -2.022; H -2.275 2.429 -3.457; H -0.673 2.025 -1.630; H -0.355 0.940 -2.976; H -0.531 -1.417 -2.642; H -2.285 -1.179 -2.550; H -1.445 -2.023 -1.250; C 0.314 -1.455 3.207; C 0.163 -1.985 1.788; N -0.720 -1.210 0.943; C -2.120 -1.277 1.283; H 0.727 -0.444 3.197; H 0.986 -2.092 3.785; H -0.644 -1.423 3.730; H -0.204 -3.019 1.819; H 1.144 -2.009 1.305; H -2.441 -2.324 1.343; H -2.357 -0.800 2.241; H -2.707 -0.788 0.506; C 1.078 3.586 0.850; C 0.808 2.176 1.346; N -0.296 1.527 0.674; C -1.606 2.025 1.014; H 0.220 4.243 1.004; H 1.925 4.022 1.385; H 1.314 3.578 -0.216; H 1.698 1.560 1.187; H 0.628 2.196 2.431; H -1.817 1.915 2.087; H -1.707 3.085 0.761; H -2.362 1.479 0.453"}}, {"species": "P(NEtMe)2", "name": "bis(ethylmethylamido)phosphorus", "formula": "C6H16N2P", "spin": "doublet", "⟨S²⟩_in_ωB97M-V": 0.753, "starts_relaxed": {"by the learned potential": 32, "by DFT, until clearly higher": 3}, "in_PBE0-D3(BJ)": {"bonds_to_the_centre": [{"ligand": "NEtMe", "count": 2, "distances_Å": {"P–N": 1.696}, "bond_order": 1.02, "relaxed_force_constant_N_per_m": 391, "ligand's_intrinsic_charge_e": -0.24}], "angles_degrees": {"N–P–N": [100]}, "centre's_charge_e": {"intrinsic": 0.48, "Bader": 1.33}, "centre's_intrinsic_spin_population": 0.74, "dipole_moment_D": 1.71, "highest_filled_level_eV": -4.18, "orbital_gap_eV": 2.99, "zero_point_energy_kJ_per_mol": 583.0, "entropy_at_298_K_J_per_mol_K": 468, "strongest_harmonic_infrared_bands_[cm⁻¹,km/mol]": [[928, 101], [1020, 184], [1251, 103], [2993, 329], [3127, 116]], "atoms_Å": "P 0.000 0.000 0.000; C 2.580 -2.809 -0.080; C 2.229 -1.435 0.467; N 1.507 -0.614 -0.480; C 2.293 -0.035 -1.540; H 3.125 -3.391 0.666; H 1.674 -3.355 -0.347; H 3.210 -2.737 -0.968; H 1.604 -1.550 1.358; H 3.143 -0.916 0.785; H 2.701 -0.801 -2.207; H 3.134 0.546 -1.138; H 1.668 0.629 -2.136; C -1.515 2.138 -2.779; C -1.784 1.156 -1.651; N -0.751 0.152 -1.514; C -0.769 -0.906 -2.493; H -1.449 1.632 -3.744; H -0.577 2.668 -2.606; H -2.320 2.874 -2.847; H -2.756 0.669 -1.805; H -1.849 1.702 -0.705; H -0.557 -0.530 -3.499; H -1.745 -1.409 -2.518; H -0.007 -1.644 -2.245"}}, {"species": "NEtMe", "name": "ethylmethylaminyl radical", "formula": "C3H8N", "smiles": "CC[N]C", "spin": "doublet", "⟨S²⟩_in_ωB97M-V": 0.754}], "run_times": ["search over shapes, conformers and spins, with the learned potential OrbMol-v2, 3 runs (12 to 37 atoms): 22 to 384 s each on 4 vCPUs (AMD EPYC, Intel Xeon).", "PBE0-D3(BJ) relaxations and vibrations, in the DFT code (37 atoms): 242 s on 16 vCPUs (AMD EPYC).", "single points in four functionals, with PBE0's charges and bond orders, in the DFT code (37 atoms): 163 s on 16 vCPUs (AMD EPYC).", "PBE0-D3(BJ) relaxations and vibrations, in the DFT code (25 atoms): 389 s on 8 vCPUs (AMD EPYC).", "single points in four functionals, with PBE0's charges and bond orders, in the DFT code (25 atoms): 107 s on 8 vCPUs (AMD EPYC).", "PBE0-D3(BJ) relaxations and vibrations, in the DFT code (12 atoms): 32 s on 4 vCPUs (AMD EPYC).", "single points in four functionals, with PBE0's charges and bond orders, in the DFT code (12 atoms): 47 s on 4 vCPUs (AMD EPYC).", "CCSD(T) in a triple-zeta basis, and MP2 in a quadruple-zeta one, in the DFT code, 2 runs (25 to 37 atoms): 50 to 66 s each on one H200.", "CCSD(T) in a triple-zeta basis, and MP2 in a quadruple-zeta one, in the DFT code (12 atoms): 94 s on 8 vCPUs (AMD EPYC).", "PBE0-D3(BJ) single points of the two unrelaxed fragments, in the DFT code (25 atoms): 12 s on 8 vCPUs (AMD EPYC)."]}